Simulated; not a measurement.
{"formula": "Bi4Te3", "space_group": "R-3m", "property": "thermal expansion", "method": {"name": "the quasi-harmonic approximation to first order (Grüneisen's relation), by finite displacements in r²SCAN+rVV10", "program": "The DFT code for the forces and stresses, with our own scripts for the phonons and their sums", "known_error": "In our test of r²SCAN+rVV10 on four simple layered crystals whose results were settled, none of them a halide, a metal or a magnet, the mean coefficient was up to 15% from the measured one, and an axis's up to a third."}, "notes": ["Wavevectors q are in the reciprocal axes of the conventional cell.", "The vibrations are calculated without spin–orbit coupling, which can shift them with such heavy atoms."], "caution": "The crystal's structure or ground state is in some doubt; see the notes after the results.", "values": {"mean_linear_expansion_at_300_K_1e-6_per_K": null}, "structure": {"cell": {"a": 4.449, "c": 42.437}, "sites": [["Bi", "6c", 0, 0, 0.1472], ["Bi", "6c", 0, 0, 0.2863], ["Te", "3a", 0, 0, 0], ["Te", "6c", 0, 0, 0.4205]], "relaxed_in": "r²SCAN+rVV10", "starting_structure": "a measured one from the Crystallography Open Database"}, "ground_state": {"method": "r²SCAN+rVV10", "program": "dft", "energy_above_hull_meV_per_atom": 0, "magnetic_order": "none"}, "notes_on_the_results": {"notes": ["The expansion isn't settled, since its modes vary too much over the zone: a set of wavevectors and a finer one give mean linear coefficients of 14.7 and 13.5 × 10⁻⁶/K, and differ by up to 5.9 along an axis. The numbers that follow may be far off, and aren't counted as results. The phonons are frozen waves at the 8 distinct wavevectors of a superlattice 22.9 Å across, in supercells of up to 49 atoms, with the crystal pulled and pushed by up to 0.8%. The modes that bend and part the layers lie in a small part of the zone, so our own scripts interpolate the force constants to a dense mesh, leaving out the long-range field of any polar mode. A superlattice 17.5 Å across was passed over, since its interpolated modes dip too low. As a check, a set that samples the zone more coarsely (the 2 distinct wavevectors of a superlattice 8.9 Å across, in supercells of up to 14 atoms) gives a mean coefficient of 14.7 × 10⁻⁶/K and a mean Grüneisen parameter of 1.23, both at 300 K. Along an axis the two sets' coefficients differ by up to 5.9 × 10⁻⁶/K.", "At 300 K the mean linear coefficient is 13.5 × 10⁻⁶/K: 9.5 across c and 21.6 along c. The mean coefficient is 12.4 at 100 K, 13.4 at 200 K, 13.6 at 400 K, 13.6 at 500 K and 13.7 at 700 K. By 1000 K its length along an axis has changed by over 1.7%, beyond which this first-order theory isn't trusted. At face value, and if the crystal stays solid, it gives 13.7 at 1000 K, 13.7 at 1300 K and an average of 13.6 from 300 to 1000 K, which isn't counted as a result. The modes and the stiffness are kept as at 0 K, so above 300 K a real crystal's coefficient usually rises further than these do.", "At 300 K the coefficient is the mean Grüneisen parameter, 1.12, times the heat capacity, 1.17 J/(K cm³), over three times the bulk modulus, 32.5 GPa by Reuss's bound, all at the volume that zero-point motion gives at 0 K. The first two multiply to the thermal pressure coefficient, by which the pressure rises at fixed volume: 1.32 MPa/K. The full quasi-harmonic approximation, which lets the crystal soften as it swells, gives 15.4 × 10⁻⁶/K, which is no surer. Here the full approximation takes each frequency as a straight line in the strain. In our test on seven cubic crystals, a fifth to a third of its rise over the first-order value came from that simplification.", "The lowest third of the modes, at 39 cm⁻¹ on average and with 82% of their kinetic energy on Bi, have a Grüneisen parameter of 1.30, and add 5.2 × 10⁻⁶/K to the mean coefficient. For the middle third (82 cm⁻¹, 70% on Te) those are 1.48 and 5.9, and for the highest (113 cm⁻¹, 59% on Bi) 0.59 and 2.3. In the coarser set of wavevectors the parameters differ from these by up to 0.60, and the frequencies by up to 2%. Modes with a negative Grüneisen parameter cancel under 1% of what the rest adds. In the coarser set that share is 0%.", "If the cell were held, the thermal pressure would grow by 1.43 across c and 1.26 along c, in MPa/K. The compliances that turn that into strain, at the volume of 0 K, are S₁₁ + S₁₂ = 15.7, S₁₃ = −10.3 and S₃₃ = 40.5 per TPa.", "Zero-point motion changes the static crystal's volume by +0.21%, and warming to 300 K by a further +1.04%, which makes 35.07 Å³ per atom. That takes the bulk modulus from the static crystal's 32.9 GPa to 29.7. The heat capacity at 300 K is 24.7 J/(K·mol of atoms) at constant volume, and 25.0 at constant pressure.", "The calculated modes' frequencies follow, in cm⁻¹ at the volume of 0 K, with each one's Grüneisen parameter under an even pressure in brackets. At Γ: 2 × 25 (5.42), 36 (6.16), 2 × 38 (1.71), 58 (1.62), 2 × 75 (2.45), 2 × 100 (0.46), 2 × 101 (0.72), 109 (0.72), 2 × 112 (0.30), 127 (0.44), 128 (−0.05), 138 (0.38). At q = (1/7, 0, 1): 16 (1.21), 16 (−0.55), 21 (0.79), 29 (3.89), 36 (2.79), 39 (4.12), 40 (1.64), 49 (1.80), 56 (1.65), 76 (2.48), 84 (1.87), 95 (1.01), 98 (0.79), 102 (0.72), 109 (0.58), 110 (0.32), 111 (0.35), 112 (0.60), 121 (0.18), 126 (0.49), 132 (0.44). At q = (0, 2/7, 1): 27 (1.77), 28 (−0.26), 35 (2.32), 36 (2.25), 40 (0.77), 44 (1.24), 50 (1.74), 58 (1.13), 63 (0.94), 78 (2.58), 79 (2.73), 93 (1.36), 96 (1.02), 100 (0.75), 108 (0.43), 108 (0.58), 109 (0.66), 112 (0.72), 118 (0.52), 119 (0.47), 127 (0.50). At q = (3/7, 0, 0): 32 (0.33), 33 (−0.03), 40 (1.73), 42 (2.81), 47 (0.32), 50 (0.94), 51 (1.29), 60 (1.09), 71 (0.78), 78 (2.54), 83 (2.13), 94 (1.50), 94 (1.15), 99 (0.80), 103 (1.04), 106 (0.50), 107 (0.86), 108 (0.77), 115 (0.78), 118 (0.30), 125 (0.52). At q = (1/7, 1/7, 0): 23 (0.18), 28 (1.97), 33 (−0.20), 37 (2.39), 37 (2.29), 43 (1.46), 51 (1.91), 53 (1.65), 59 (1.08), 76 (3.03), 85 (1.69), 86 (1.62), 99 (0.82), 100 (0.88), 107 (0.43), 110 (0.48), 112 (0.58), 115 (0.35), 119 (0.45), 121 (0.60), 123 (0.57). At q = (2/7, 1/7, 1): 32 (1.14), 35 (0.06), 41 (1.95), 43 (1.57), 46 (0.37), 50 (1.11), 51 (1.18), 59 (1.17), 67 (0.80), 79 (2.75), 82 (2.24), 90 (1.49), 99 (1.01), 101 (0.89), 106 (0.63), 106 (0.81), 108 (0.55), 110 (0.77), 112 (0.51), 117 (0.56), 121 (0.59). At q = (1/7, 3/7, 1): 35 (0.36), 37 (0.42), 42 (1.58), 47 (0.32), 48 (1.74), 52 (1.02), 53 (1.11), 61 (0.87), 70 (0.76), 79 (2.61), 85 (1.86), 87 (1.94), 99 (1.06), 102 (0.85), 103 (0.90), 106 (0.91), 107 (0.60), 107 (0.66), 112 (0.66), 116 (0.49), 120 (0.64). At q = (2/7, 2/7, 0): 39 (1.21), 39 (0.52), 43 (0.66), 45 (1.51), 50 (0.27), 54 (1.10), 60 (1.00), 61 (0.84), 69 (0.71), 78 (2.75), 81 (2.25), 89 (1.50), 103 (0.88), 104 (0.84), 105 (0.73), 105 (0.81), 107 (0.75), 108 (0.80), 109 (0.46), 111 (0.84), 113 (0.72).", "In DFT the crystal has no imaginary mode at the wavevectors that were calculated for these numbers, at the volume that it has at rest. The electrons are smeared by 0.25 eV, which can hide an instability that comes from states near the Fermi level. The crystal is stable throughout the zone in the learned potentials PET-OMAD, PET-MAD and PET-OMat, on structures that the potentials relaxed and DFT didn't. In a metal the axes are much less sure than their mean. Left out are defects, melting and other changes of phase, and any anharmonicity beyond the modes' shift with strain.", "A separate calculation of its harmonic spectrum, by frozen waves, found no imaginary mode at its own wavevectors.", "The remaining notes are on the crystal's structure and ground state.", "The ground state's bands, in r²SCAN+rVV10, touch or overlap only slightly, and that functional can close a real gap."]}, "run_times": {"this_property": ["The learned potential PET-OMAD, relaxation, and quasi-harmonic phonons in supercells (7-atom unit cell): 1.7 min on 4 vCPUs (AMD EPYC).", "The learned potential PET-MAD, relaxation, and quasi-harmonic phonons in supercells (7-atom unit cell): 1.9 min on 4 vCPUs (AMD EPYC).", "The learned potential PET-OMat, relaxation, and quasi-harmonic phonons in supercells (7-atom unit cell): 1.7 min on 4 vCPUs (AMD EPYC).", "r²SCAN+rVV10 single point, 16 runs (7 atoms, 432 k-points): 13 to 46 s each on 4 vCPUs, summing to 5.9 min.", "r²SCAN+rVV10 single point, 348 runs: from 6 s (7 atoms, 128 k-points) to 8.2 min (49 atoms, 3×3×3 k-mesh) on 16 vCPUs, summing to 13 h.", "Together these used 210 vCPU-hours."]}}